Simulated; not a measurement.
{"formula": "Zr3RhPt2Zn3", "space_group": "P-62m", "property": "optical response and colour of a metal", "method": {"name": "r²SCAN", "program": "our DFT code", "known_error": "In our tests on 21 metals, its reflectance near 633 nm missed the measured one by 4 percentage points in the median, but by 19 to 28 in copper, TiN and AuAl₂, and in an earlier test by 38 in VN."}, "notes": ["The spectrum is that of independent particles, without local fields or spin–orbit coupling. The free electrons' damping isn't calculated, but taken as 0.1 eV. The transitions between bands are smeared by 0.1 eV, and their lifetimes, which would smooth peaks and dips, are left out.", "A reflectance is a flat surface's at normal incidence, and the colour is that of its mirror reflection in daylight. They and ε are means over polarisations. The film is free-standing and has that mean ε, and the sunlight is AM1.5G. The sphere is far smaller than the wavelength, and a value for a range is a mean over photon energy. The dip is the lowest clear local minimum from 390 to 750 nm, and its place is only rough.", "The lowest plasmon is taken as the first energy at which ε₁ rises through zero with an ε₂ under 2, or under 5 if that zero is sharp. The strongest peak of energy loss can lie far higher. Over 8 eV ε₁ often grazes zero, so the plasmon can be many eV wide, and another zero could have counted. Its energy hasn't been tested against measurement."], "values": {"unscreened_plasma_energy_of_free_electrons_eV": 3.3, "least_unscreened_plasma_energy_over_polarisations_eV": 2.98, "polarisation_of_plasmon_and_onset": "along c", "lowest_plasmon_eV": 13.97, "interband_onset_eV": null, "reflectance_percent": {"450 nm": 54, "550 nm": 52, "633 nm": 51, "650 nm": 50}, "permittivity_at_633_nm": {"ε1": 7.9, "ε2": 21}, "dip_in_reflectance": {"wavelength_nm": 740, "reflectance_percent": 43}, "interband_ε2": {"0.5 eV": 112, "0.75 eV": 48, "1 eV": 36, "1.25 eV": 19, "1.5 eV": 16, "2 eV": 22, "3 eV": 16, "5 eV": 9.9}, "colour_CIELAB": {"L*": 77, "a*": 0, "b*": -1, "C*": 1}, "sunlight_absorbed_by_an_opaque_piece_percent": 43, "daylight_through_a_10_nm_film_percent": 21, "width_of_hyperbolic_range_eV": 0.0, "absorption_of_a_small_sphere_in_water_um2_per_um3": {"400 to 700 nm": 13, "700 to 1350 nm": 6.8}, "mean_interband_ε2_from_800_to_2500_nm": 41}, "structure": {"cell": {"a": 7.261, "c": 3.369}, "sites": [["Zr", "3f", 0.3874, 0, 0], ["Rh", "1a", 0, 0, 0], ["Pt", "2d", "1/3", "2/3", 0.5], ["Zn", "3g", 0.7272, 0, 0.5]], "relaxed_in": "r²SCAN", "starting_structure": "a calculated one from the Open Quantum Materials Database"}, "ground_state": {"method": "r²SCAN", "program": "our DFT code", "energy_above_hull_meV_per_atom": 34, "magnetic_order": "none"}, "repeats": [{"of": "a metal's optical spectrum", "report": ["Where the record gives no value, any figure that this repeat has for it isn't a value either.", "Optical spectrum by independent particles, in VASP with r²SCAN, on the structure that r²SCAN relaxed in our DFT code, without local fields or spin–orbit coupling. It takes from our DFT code what the highest bands add to ε₁. The free electrons' damping isn't calculated, but taken as 0.1 eV. VASP smears the transitions by 0.22 eV, against 0.1 in our DFT code, so more of the lowest ones' absorption can show at 0.5 eV.", "The free electrons' plasma energy is 3.32 eV (3.0 across c and 3.9 along c). The plasmon is given for light polarised along c, where the crystal conducts best. That polarisation's ε₁ first rises through zero at 1.75 eV, but with an ε₂ of 19 that is too damped to count as a plasmon. The lowest zero that is sharp, or has little loss, is the plasmon at 14.01 eV.", "The transitions between bands give a mean ε₂ of 98 at 0.5 eV, 33 at 1 eV, 20 at 2 eV, 16 at 3 eV and 9.7 at 5 eV. Up to 8 eV, it has a peak of 21 at 2.2 eV. For light polarised along c, their ε₂ is already over 1 at 0.3 eV, the lowest energy that is looked at, so no onset is given. A clear window, in which it stays under 1 just above the plasmon, is looked for only where the plasmon lies under 5 eV.", "At 633 nm (1.96 eV) the mean ε is 6.7 + 20i, which carries no surface plasmon at this wavelength, so that the quality −ε₁/ε₂ counts as 0, and a flat surface reflects 50%, as a mean over polarisations.", "It reflects 53% at 450 nm, 52% at 550 nm and 50% at 650 nm, with a dip to 47% at 729 nm. In daylight that is a lightness L* of 77, with a* = 0 (red is positive and green negative) and b* = −1 (yellow is positive and blue negative), for a chroma of 1.", "An opaque piece absorbs 43% of sunlight (AM1.5G), and a free film 10 nm thick, with its ε averaged over directions, would pass 21% of daylight.", "A sphere of it in water, far smaller than the wavelength, has a cross-section for absorption, in μm² for each μm³, of 13 from 400 to 700 nm and 6.4 from 700 to 1350 nm, as means over photon energy. It has no strong, clear peak between 0.5 and 5 eV, but rises to 50 by 5 eV. The sphere's plasmon needs ε₁ near −3.5 and a small ε₂.", "From 800 to 2500 nm the transitions between bands give a mean ε₂ of 41. Within that range their ε₂ is 98 at 0.5 eV, 57 at 0.75 eV, 33 at 1 eV, 22 at 1.25 eV and 17 at 1.5 eV.", "From 4.48 eV to 5.10 eV, ε₁ is negative for one polarisation and positive for another, and that is the widest of several such stretches. But to count as hyperbolic it has to be larger in size than ε₂ in both, and no such range is 0.05 eV wide. Within that stretch it comes nearest at 4.70 eV, where ε is 1.2 + 9.1i across c and −2.2 + 12i along c.", "These values are from the mean of the spectra on several k-meshes, whose plasma energies are 3.3, 3.3 and 3.4 eV."]}], "notes_on_the_results": {"notes": ["The free electrons' plasma energy is 3.30 eV (3.0 across c and 3.8 along c). The plasmon is given for light polarised along c, where the crystal conducts best. That polarisation's ε₁ first rises through zero at 1.72 eV, but with an ε₂ of 16 that is too damped to count as a plasmon. The lowest zero that is sharp, or has little loss, is the plasmon at 13.97 eV.", "Up to 8 eV, the mean ε₂ of the transitions between bands has a local peak of 22 at 2.1 eV. For light polarised along c, the ε₂ of the transitions between bands is already over 1 at 0.3 eV, the lowest energy that is looked at, so no onset is given. A clear window, in which it stays under 1 just above the plasmon, is looked for only where the plasmon lies under 5 eV.", "Between 0.5 and 5 eV, a small sphere of it in water absorbs with its most prominent peak at 1.56 eV, where its cross-section for each volume is 11 μm² per μm³ and ε is 0.75 + 12i for the polarisation that absorbs most. By 5 eV that cross-section has risen further, to 50. The sphere's plasmon needs ε₁ near −3.5 and a small ε₂.", "From 4.55 eV to 5.04 eV, ε₁ is negative for one polarisation and positive for another, and that is the widest of several such stretches. But to count as hyperbolic it has to be larger in size than ε₂ in both, and no such range is 0.05 eV wide. Within that stretch it comes nearest at 4.72 eV, where ε is 1.7 + 9.1i across c and −3.1 + 12i along c."]}, "run_times": {"this_property": ["Our DFT code, r²SCAN single point with independent-particle optics (9 atoms, 468 k-points, 141 bands, k·p interpolation between the k-points): 74 s on 4 vCPUs (AMD EPYC)."]}}